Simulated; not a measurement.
{"reaction": "[Ag(H₂O)₄]⁺ + Br⁻ ⇌ [AgBr(H₂O)₃] + H₂O", "what": "Binding of Br⁻, to give Ag(I) with 1 × bromide, at a net charge of 0", "ligand": {"name": "bromide", "as_a_neutral_molecule": "HBr", "SMILES_without_its_movable_protons,_and_with_its_donors_numbered": "[Br-:1]"}, "about": "An equilibrium in water at 25 °C and infinite dilution, of the sort that decides what wet etches, cleans and polishes dissolve and keep in solution. A complex here has one central atom, and is given in its lowest form found, with whatever number of bound waters that has. Ions and ligands are crossed to fill series, so many of these species would really precipitate, polymerise or react further, or form too slowly to be seen, and none of that is considered.", "series": ["Binding of Br⁻, to give M(I) with 1 × bromide, at a net charge of 0", "Binding of L, with a charge of −1, to give Ag(I) with 1 × L, at a net charge of 0", "Binding of Br⁻, to give Ag(I) with n × bromide, at a net charge of +1 − n"], "method": {"solvent": "There are two models of the water, both inside a continuum. The fuller one gives each solute 12 explicit outer waters, beyond any that are bound to its centre. The other has no outer waters. The continuum has no hydrogen bonds, and hydrates small or highly charged ions too weakly, so without outer waters a reaction that neutralises charge is often too favourable by many powers of ten.", "structures": "The learned potential OrbMol-v2, with a cheap continuum and corrections from DFT, searched the number of bound waters, the donors, the protons' places, the shape and the conformation. The lowest forms were then relaxed in B3LYP-D4 by PySCF, in C-PCM water with SMD's radii, with def2-SVP on H to F, def2-TZVP on heavier atoms (less the main groups' f functions), and diffuse functions on N, chalcogens and halogens. They were ranked by their free energy in ωB97M-V, the main method, less 8 kJ/mol for each bound water, which is our estimate of its gain from outer waters. The lowest was given outer waters, as were any close second and any likely form with one or two more bound waters, which may last only among outer ones. The lowest of those was then taken, by that method and the potential's vibrations, or by DFT's own where those were in doubt. It's used in every method. The model with no outer waters uses the form from which that cluster was begun, which needn't be its own lowest. Except under its clusters, a species is described below as it is with no outer waters.", "outer_waters": "The learned potential searched about 250 arrangements of the outer waters on that form, and B3LYP-D4 relaxed the whole of the likeliest cluster in which the solute keeps its protons and ligands. Its vibrations are from one-sided differences of DFT's forces, less the potential's estimate of their anharmonic error. A solute X has the chemical potential of X(H₂O)₁₂, less that of (H₂O)₁₂ at a twelfth of the liquid's concentration. One minimum so stands for the liquid's many arrangements. Bound waters may come off as it relaxes, which leaves more than 12 outer ones, and those further ones are subtracted at water's own chemical potential. The solute's conformation isn't searched again among the waters, so it may keep an inner hydrogen bond that they would really open. A free ligand, or an ion with only water's ligands, usually has the mean of two or three independent searches. Any CCSD(T) value with outer waters is ωB97M-V's, plus what CCSD(T) changes in the reaction without them, in which each proton is for this counted as H₃O⁺ less H₂O. There is none if a species has another form among the waters.", "free_energies": "All methods share the terms for nuclear motion: a rigid rotor with B3LYP-D4's unscaled harmonic vibrations, from differences of its forces, with Grimme's free-rotor entropy for modes under about 100 cm⁻¹. Small imaginary wavenumbers, which waters' nearly free turns often give, count as real. The terms include the spin's multiplicity and the symmetry number, which for a complex and its clusters is that of its donors on the nearest ideal polyhedron, halved if it's chiral and its ligand isn't. A linear complex has the whole molecule's, if that is larger. Other forms, conformers and orbital degeneracy aren't counted. Solutes are at 1 mol/L, and water is the pure liquid.", "energies": "Final energies are single points by PySCF, in the def2-TZVPD basis with density fitting, in SMD's continuum of water at 25 °C, with SMD18's radii for Br and I and at least 2 Å for each metal. Elements past Kr have def2's scalar-relativistic core potentials, and there is no other relativity, no spin–orbit coupling and no counterpoise correction. The second continuum is C-PCM, with 1.2 times the van der Waals radii (1.32 Å for H, and at least 2.4 Å for metals) and no surface tensions. The values in a vacuum are on the same structures. There most ions with two or more negative charges don't bind their last electrons, which only the basis holds in. CCSD(T) is a composite estimate of its basis limit in a vacuum, with ωB97M-V's solvation energy added: Hartree–Fock in quadruple zeta, MP2's correlation extrapolated from triple and quadruple zeta (both by PySCF), and Psi4's DLPNO-CCSD(T) less its local MP2 in triple zeta, with its normal cut-offs, but for a tight one on pairs and looser ones on triples. The bases are jun-cc-pV(n+d)Z for H, B to F and Al to Cl, cc-pwCVnZ for the d block, and aug-cc-pwCVnZ less its highest diffuse shell for the heavier p block, with core potentials from Cu on. The d block's outer cores and the heavier p block's d shells are correlated, and other cores are frozen. On 14 small reactions of ours, the local approximation was 0.014 eV (0.6% of their mean size) from canonical CCSD(T) on average, and at most 0.04 eV (3%), and bound every complex a little too weakly.", "water": "With outer waters, a water molecule's chemical potential is the step from (H₂O)₁₂ to (H₂O)₁₃, by the means of about 16 searches of each. Without them, it's that of one molecule in the continuum, at 55.34 mol/L.", "properties": "Charges, spins and Wiberg's bond orders are of ωB97M-V's orbitals in SMD, in intrinsic atomic orbitals that are built on the free atoms' Hartree–Fock orbitals. The frontier levels are that calculation's too, where the lowest empty one is often a diffuse state, and the dipole is about the centre of mass.", "tests": "Of 464 species that were searched again with twice the starts, 13 came out over 14 kJ/mol lower with outer waters, which is 2.5 powers of ten in a constant, and 13 as much higher. The largest fall was 25 kJ/mol. Of 925 searches of outer waters on ions that had several, 1 ended over 25 kJ/mol above their middle one, or the lower of two. Such a stray is left out, but wouldn't be noticed in a complex with a ligand, which nearly always has only one. In 189 reactions with no outer waters, ωB97M-V/def2-QZVPPD was 2.9 kJ/mol from the main method on average (4.2% of their free energies' mean size). In 189 reactions with no outer waters, ωB97M-V by Psi4 was 0.9 kJ/mol from the main method on average (1.3% of their free energies' mean size).", "runs": "The runs below include those on rival forms, whose warnings needn't apply to the forms that are used."}, "doubts": ["Some of these results are doubtful; see the notes after them."], "results": [{"model": "with 12 outer waters", "equation": "[Ag(H₂O)₄]⁺ + Br⁻ ⇌ [AgBr(H₂O)₃] + H₂O", "known_error": "Against 553 binding constants that were measured, or follow from measured constants, ωB97M-V's values with 12 outer waters were 2.5 powers of ten off on average (50% of their mean size), with a mean error of +1.8. The other methods' average misses were: PBE0-D3(BJ) 3.3, r²SCAN-D4 2.9, CCSD(T) 2.5 (on 131). Between like-charged cases that differ only in the ion or the ligand, the 2741 changes were off by 67% of their measured mean size, and 92% of the 1754 of a power of ten or more had the right sign. Within one oxidation state, the 2708 changes were off by 67% of their measured mean size, and 92% of the 1736 of a power of ten or more had the right sign. The check of ωB97M-V, whose marks were 2 powers of ten, 50% and 85%, was missed. For the 270 with a ligand that we class, like this one, as binding by one donor, the mean error was +0.3, with a standard deviation of 1.9. For the 47 with this case's charges, the mean error was +0.0, with a standard deviation of 2.1. For the 23 with this ion, the mean error was +0.3, with a standard deviation of 2.7. For the 9 with this ligand, the mean error was −0.7, with a standard deviation of 1.3.", "scatter": "Independent searches of one solute's outer waters scatter by about 6 kJ/mol, which here is a standard deviation of about 1.4 in the value.", "log₁₀ K of binding": {"ωB97M-V": 3.5, "PBE0-D3(BJ)": 4.2, "r²SCAN-D4": 3.9}, "agreement": "The 3 methods agree in sign, and span 0.7, or 20% of ωB97M-V's value. They share the structures and the model of the water, whose errors aren't in that spread."}, {"model": "with no outer waters", "equation": "[Ag(H₂O)₅]⁺ + Br⁻ ⇌ [AgBr(H₂O)₂] + 3 H₂O", "known_error": "Against 553 binding constants that were measured, or follow from measured constants, ωB97M-V's values with no outer waters were 9.3 powers of ten off on average (185% of their mean size), with a mean error of +9.3. The other methods' average misses were: PBE0-D3(BJ) 10.0, r²SCAN-D4 10.1, LC-ωPBE-D3(BJ) 10.4, CCSD(T) 9.1 (on 188). Between like-charged cases that differ only in the ion or the ligand, the 2741 changes were off by 121% of their measured mean size, and 93% of the 1754 of a power of ten or more had the right sign. Within one oxidation state, the 2708 changes were off by 120% of their measured mean size, and 93% of the 1736 of a power of ten or more had the right sign. The check of ωB97M-V, whose marks were 2 powers of ten, 50% and 85%, was missed. For the 270 with a ligand that we class, like this one, as binding by one donor, the mean error was +6.9, with a standard deviation of 5.1. For the 47 with this case's charges, the mean error was +7.4, with a standard deviation of 4.2. For the 23 with this ion, the mean error was +4.9, with a standard deviation of 3.1. For the 9 with this ligand, the mean error was +8.0, with a standard deviation of 1.6.", "log₁₀ K of binding": {"ωB97M-V": 12.9, "PBE0-D3(BJ)": 14.6, "r²SCAN-D4": 13.6, "LC-ωPBE-D3(BJ)": 14.4, "CCSD(T)": 15.9}, "agreement": "The 5 methods agree in sign, and span 3.0, or 23% of ωB97M-V's value. They share the structures and the model of the water, whose errors aren't in that spread.", "in_another_continuum": {"ωB97M-V in C-PCM": 9.0}}], "free_energy's_parts_kJ_per_mol": {"ωB97M-V energy in a vacuum": -376.9, "ωB97M-V SMD solvation": 345.8, "B3LYP-D4 nuclear motion, with spin and symmetry": -42.7, "total with no outer waters": -73.7, "ωB97M-V change to the model with outer waters": 53.6, "total with 12 outer waters": -20.1}, "species": [{"species": "[Ag(H₂O)₅]⁺", "spin": "singlet", "coordination_number": 5, "shape": "trigonal bipyramidal", "bonds_to_the_centre": [{"donor": "H₂O", "B3LYP-D4_lengths_Å": [2.478, 2.481, 2.489, 2.504, 2.505], "ωB97M-V_bond_orders": [0.09, 0.09, 0.09, 0.09, 0.09]}], "ωB97M-V_charges_e": {"Ag": 0.76, "H₂O, on average": 0.05}, "most_positive_proton": {"on": "O", "ωB97M-V_charge_e": 0.422, "B3LYP-D4_bond_length_Å": 0.97}, "ωB97M-V_levels_eV": {"highest filled": -9.679, "lowest empty": 0.232}, "ωB97M-V_dipole_D": 1.98, "ωB97M-V_SMD_solvation_energy_kJ_per_mol": -294.4, "CCSD_T1_diagnostic": 0.0101, "B3LYP-D4_zero_point_energy_kJ_per_mol": 302.8, "B3LYP-D4_symmetric_stretch_of_the_bonds_to_the_centre_cm⁻¹": 212, "symmetry_number": 6, "searched": {"relaxations by the learned potential": 264, "constitutions ranked by DFT": 9, "forms that DFT began to relax": 9}, "other_forms": [{"form": "[Ag(H₂O)₄]⁺", "spin": "singlet", "shape": "tetrahedral", "donors": {"H₂O": 4}, "free_energy_above_it_with_no_outer_waters_kJ_per_mol": {"ωB97M-V": -2.3, "PBE0-D3(BJ)": -3.1, "r²SCAN-D4": 1.9, "LC-ωPBE-D3(BJ)": -5.5}}, {"form": "[Ag(H₂O)₃]⁺", "spin": "singlet", "shape": "trigonal planar", "donors": {"H₂O": 3}, "free_energy_above_it_with_no_outer_waters_kJ_per_mol": {"ωB97M-V": -5.5, "PBE0-D3(BJ)": -7.2, "r²SCAN-D4": 1.0, "LC-ωPBE-D3(BJ)": -11.2}}, {"form": "[Ag(H₂O)₂]⁺", "spin": "singlet", "shape": "linear", "donors": {"H₂O": 2}, "free_energy_above_it_with_no_outer_waters_kJ_per_mol": {"ωB97M-V": -3.4, "PBE0-D3(BJ)": -7.4, "r²SCAN-D4": 3.2, "LC-ωPBE-D3(BJ)": -12.3}}], "forms_compared_with_outer_waters": {"about": "Each is from its own search, and as DFT left it. Their free energies are by ωB97M-V and the learned potential's vibrations, and are unsure by about 10 kJ/mol. ", "forms": [{"form": "[Ag(H₂O)₄]⁺", "spin": "singlet", "shape": "tetrahedral", "donors": {"H₂O": 4}, "free_energy_kJ_per_mol": 0}, {"form": "[Ag(H₂O)₃]⁺", "spin": "singlet", "shape": "T-shaped", "donors": {"H₂O": 3}, "free_energy_kJ_per_mol": 24}]}, "its_clusters_with_outer_waters": [{"its_form_in_this_cluster": {"form": "[Ag(H₂O)₄]⁺", "spin": "singlet", "shape": "tetrahedral", "donors": {"H₂O": 4}}, "hydrogen_bonds_given_to_the_outer_waters": 8, "hydrogen_bonds_taken_from_them": 4, "ωB97M-V_charge_on_them_e": 0.33, "B3LYP-D4_bonds_to_the_centre_Å": {"H₂O": [2.318, 2.388, 2.488, 2.581]}, "ωB97M-V_chemical_potential_less_that_with_no_outer_waters_kJ_per_mol": -4.4}, {"hydrogen_bonds_given_to_the_outer_waters": 10, "hydrogen_bonds_taken_from_them": 5, "ωB97M-V_charge_on_them_e": 0.33, "B3LYP-D4_bonds_to_the_centre_Å": {"H₂O": [2.447, 2.479, 2.513, 2.534, 2.548]}, "ωB97M-V_chemical_potential_less_that_with_no_outer_waters_kJ_per_mol": -2.5}]}, {"species": "Br⁻", "spin": "singlet", "ωB97M-V_most_negative_donor's_charge_e": -1.0, "ωB97M-V_levels_eV": {"highest filled": -8.432, "lowest empty": 1.622}, "ωB97M-V_dipole_D": 0.0, "ωB97M-V_SMD_solvation_energy_kJ_per_mol": -253.0, "CCSD_T1_diagnostic": 0.0053, "B3LYP-D4_zero_point_energy_kJ_per_mol": 0.0, "symmetry_number": 1, "its_clusters_with_outer_waters": [{"hydrogen_bonds_given_to_the_outer_waters": 0, "hydrogen_bonds_taken_from_them": 4, "ωB97M-V_charge_on_them_e": -0.25, "ωB97M-V_chemical_potential_less_that_with_no_outer_waters_kJ_per_mol": -22.8}, {"hydrogen_bonds_given_to_the_outer_waters": 0, "hydrogen_bonds_taken_from_them": 5, "ωB97M-V_charge_on_them_e": -0.27, "ωB97M-V_chemical_potential_less_that_with_no_outer_waters_kJ_per_mol": -19.4}, {"hydrogen_bonds_given_to_the_outer_waters": 0, "hydrogen_bonds_taken_from_them": 4, "ωB97M-V_charge_on_them_e": -0.24, "ωB97M-V_chemical_potential_less_that_with_no_outer_waters_kJ_per_mol": -23.0}]}, {"species": "[AgBr(H₂O)₂]", "spin": "singlet", "coordination_number": 3, "shape": "distorted T-shaped", "opposite_each_other": ["Br and H₂O"], "bonds_to_the_centre": [{"donor": "Br", "B3LYP-D4_lengths_Å": [2.515], "ωB97M-V_bond_orders": [0.39]}, {"donor": "H₂O", "B3LYP-D4_lengths_Å": [2.293, 2.58], "ωB97M-V_bond_orders": [0.13, 0.06]}], "ωB97M-V_charges_e": {"Ag": 0.66, "Br": -0.76, "H₂O, on average": 0.05}, "most_positive_proton": {"on": "O", "ωB97M-V_charge_e": 0.431, "B3LYP-D4_bond_length_Å": 0.971}, "ωB97M-V_levels_eV": {"highest filled": -9.109, "lowest empty": 0.406}, "ωB97M-V_dipole_D": 11.9, "ωB97M-V_SMD_solvation_energy_kJ_per_mol": -109.2, "CCSD_T1_diagnostic": 0.0106, "B3LYP-D4_zero_point_energy_kJ_per_mol": 123.8, "symmetry_number": 1, "searched": {"relaxations by the learned potential": 132, "constitutions ranked by DFT": 4, "forms that DFT began to relax": 6}, "other_forms": [{"form": "[AgBr(H₂O)]", "spin": "singlet", "shape": "linear", "donors": {"Br": 1, "H₂O": 1}, "free_energy_above_it_with_no_outer_waters_kJ_per_mol": {"ωB97M-V": -3.3, "PBE0-D3(BJ)": -5.7, "r²SCAN-D4": -1.9, "LC-ωPBE-D3(BJ)": -6.3}}], "B3LYP-D4_harmonic_wavenumbers_cm⁻¹": "66i 26 40 60 71 137 180 268 277 309 404 522 1574 1576 3751 3764 3827 3840", "B3LYP-D4_atoms_Å": "Ag 0.000 0.000 0.000; Br -0.427 2.083 -1.344; O 1.091 -1.557 1.283; O -1.876 -1.763 0.168; H 1.626 -1.145 1.981; H 0.456 -2.122 1.754; H -2.286 -1.657 1.041; H -2.573 -1.499 -0.454", "forms_compared_with_outer_waters": {"about": "Each is from its own search, and as DFT left it. Their free energies are by ωB97M-V and the learned potential's vibrations, and are unsure by about 10 kJ/mol. ", "forms": [{"form": "[AgBr(H₂O)₃]", "spin": "singlet", "shape": "tetrahedral", "donors": {"Br": 1, "H₂O": 3}, "free_energy_kJ_per_mol": 0}, {"form": "[AgBr(H₂O)₂]", "spin": "singlet", "shape": "T-shaped", "donors": {"Br": 1, "H₂O": 2}, "free_energy_kJ_per_mol": 5}, {"form": "[AgBr(H₂O)]", "spin": "singlet", "shape": "linear", "donors": {"Br": 1, "H₂O": 1}, "free_energy_kJ_per_mol": 10}]}, "its_clusters_with_outer_waters": [{"its_form_in_this_cluster": {"form": "[AgBr(H₂O)₃]", "spin": "singlet", "shape": "tetrahedral", "donors": {"Br": 1, "H₂O": 3}}, "hydrogen_bonds_given_to_the_outer_waters": 5, "hydrogen_bonds_taken_from_them": 5, "ωB97M-V_charge_on_them_e": 0.05, "B3LYP-D4_bonds_to_the_centre_Å": {"Br": [2.586], "H₂O": [2.368, 2.523, 2.609]}, "ωB97M-V_chemical_potential_less_that_with_no_outer_waters_kJ_per_mol": 1.3}], "the_first_cluster's_B3LYP-D4_atoms_Å": "Ag 0.000 0.000 0.000; Br 1.005 1.766 -1.599; O 0.291 -0.771 2.220; O -2.352 0.861 0.729; H 0.429 0.074 2.719; H -0.564 -1.158 2.522; H -2.171 1.183 1.646; H -2.360 1.665 0.160; O 1.200 3.380 1.441; H 0.283 3.720 1.549; H 1.195 2.930 0.573; O -3.235 -1.629 0.468; H -3.061 -0.651 0.499; H -4.148 -1.748 0.166; O 0.928 1.550 3.472; H 1.160 2.180 2.747; H 1.774 1.196 3.839; O -1.990 -2.236 2.853; H -2.540 -2.088 2.050; H -1.415 -3.000 2.622; O -2.824 -0.376 4.724; H -3.784 -0.473 4.812; H -2.544 -1.115 4.136; O -0.172 -4.039 1.704; H -0.290 -3.503 0.886; H 0.693 -3.768 2.051; O -1.472 4.111 1.840; H -1.726 4.946 2.260; H -1.778 3.397 2.442; O -1.848 1.762 3.297; H -0.892 1.658 3.490; H -2.291 1.066 3.841; O -2.014 3.191 -0.729; H -1.138 2.930 -1.073; H -1.822 3.654 0.117; O -0.783 -2.358 -0.438; H -1.745 -2.212 -0.264; H -0.718 -2.626 -1.366; O 2.448 -2.127 3.181; H 1.622 -1.724 2.812; H 2.144 -2.738 3.869; O 3.219 0.285 4.334; H 3.301 0.183 5.295; H 3.012 -0.619 3.995"}], "notes_on_the_results": {"doubts": ["[Ag(H₂O)₅]⁺: It has an imaginary wavenumber of 127i cm⁻¹, which was counted as real, so it may not be a minimum."]}, "run_times": ["a search by a learned potential (OrbMol-v2, with a cheap continuum), with single points by B3LYP-D4 in C-PCM water in PySCF, 2 runs (3 to 13 atoms): 18 to 96 s each on 8 vCPUs (AMD EPYC).", "relaxation of the likeliest forms by B3LYP-D4 in C-PCM water, in PySCF, 3 runs (3 to 13 atoms): 17 to 395 s each on 4 vCPUs (AMD EPYC).", "a search by a learned potential (OrbMol-v2, with a cheap continuum), with single points and forces by B3LYP-D4 in C-PCM water in PySCF, 2 runs (11 to 16 atoms): 85 s each on 8 vCPUs (Intel Xeon).", "relaxation of the likeliest forms by B3LYP-D4 in C-PCM water, in PySCF, 2 runs (16 atoms): 109 to 326 s each on 8 vCPUs (AMD EPYC).", "vibrations by B3LYP-D4 in C-PCM water, in PySCF, 6 runs (3 to 13 atoms): 5 to 359 s each on 4 vCPUs (AMD EPYC, Intel Xeon).", "def2-TZVPD single points in PySCF, in four functionals in SMD water, and in ωB97M-V also in C-PCM and a vacuum, 9 runs (1 to 16 atoms): 11 to 251 s each on 4 vCPUs (AMD EPYC, Intel Xeon).", "vibrations by B3LYP-D4 in C-PCM water, in PySCF (16 atoms): 132 s on 16 vCPUs (AMD EPYC).", "a search of outer waters by a learned potential (OrbMol-v2, with a cheap continuum), 10 runs (37 to 52 atoms): 426 to 799 s each on 32 vCPUs (AMD EPYC, Intel Xeon).", "relaxation with outer waters by B3LYP-D4 in C-PCM water, in PySCF, 10 runs (37 to 52 atoms): 309 to 1,378 s each on 16 vCPUs (AMD EPYC, Intel Xeon).", "def2-TZVPD single points in PySCF, in three functionals in SMD water, 7 runs (41 to 52 atoms): 553 to 901 s each on 16 vCPUs (AMD EPYC, Intel Xeon).", "vibrations with outer waters by B3LYP-D4 in C-PCM water, in PySCF, 8 runs (37 to 52 atoms): 790 to 2,024 s each on 32 vCPUs (AMD EPYC, Intel Xeon).", "single point by B3LYP-D4 in C-PCM water, in PySCF (1 atoms): 13 s on 4 vCPUs (AMD EPYC).", "def2-TZVPD single points in PySCF, in three functionals in SMD water, 3 runs (37 atoms): 606 to 923 s each on 8 vCPUs (AMD EPYC).", "a search for forms with more bound waters by a learned potential (OrbMol-v2, with a cheap continuum), with single points by B3LYP-D4 in C-PCM water in PySCF (11 atoms): 34 s on 8 vCPUs (AMD EPYC)."]}